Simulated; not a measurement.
{"formula": "Ti2Rh2Sn", "space_group": "P4/mbm", "property": "electric field gradients and quadrupole couplings", "method": {"name": "r²SCAN", "program": "dft", "known_error": "In our tests on 74 crystals, 83 quadrupole couplings of various elements lay typically 10% from the measured ones, and within 25% four times in five, though small ones can be far off."}, "notes": ["The gradients are for atoms at rest. Vzz is the tensor's principal value of largest size. A coupling is the size of eQVzz/h, for the isotope's tabulated quadrupole moment Q (Stone, IAEA, INDC(NDS)-0833, 2021).", "Spin–orbit coupling is left out, which can move the gradients at and beside Sn. In our tests it moved some heavy elements' by next to nothing, and Bi's in Bi₂Se₃ by over half."], "caution": "Some of these results are doubtful; see the notes after them.", "structure": {"cell": {"a": 7.362, "c": 3.008}, "sites": [["Ti", "4g", 0.1624, 0.6624, 0], ["Rh", "4h", 0.368, 0.868, 0.5], ["Sn", "2b", 0, 0, 0.5]], "relaxed_in": "r²SCAN", "starting_structure": "a calculated one from the Open Quantum Materials Database"}, "values": {"sites": {"Ti": {"Vzz_1e21_V_per_m2": 4.98, "asymmetry": 0.51, "Vzz_axis": "at right angles to c", "isotope": "49Ti", "quadrupole_coupling_size_MHz": 29.8, "highest_NQR_line_MHz": 6.2}, "Rh": {"Vzz_1e21_V_per_m2": -5.1, "asymmetry": 0.66}, "Sn": {"Vzz_1e21_V_per_m2": 8.86, "asymmetry": 0.0}}}, "ground_state": {"method": "r²SCAN", "program": "dft", "energy_above_hull_meV_per_atom": 57, "magnetic_order": "none"}, "notes_on_the_results": {"notes": ["At Rh and Sn, a coarser mesh of k-points may change the gradient by up to a quarter, or by 0.04 × 10²¹ V/m² where it is small."]}, "run_times": {"this_property": ["r²SCAN single point with electric field gradients (10 atoms, 2,430 k-points): 17 s on 16 vCPUs (AMD EPYC).", "r²SCAN single point with electric field gradients (10 atoms, 1,080 k-points): 33 s on 4 vCPUs (AMD EPYC).", "Together these used 6.7 vCPU-minutes."]}}